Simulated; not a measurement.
{"formula": "Nb2O5", "space_group": "C2/c", "property": "a dopant's or impurity's charge states, levels and formation energy", "of": {"defect": "S on O's site", "site": ["O", "8f", 0.1099, 0.4453, 0.9734]}, "series": ["Guests on O's site in Nb2O5 (C2/c)", "S on O's site in different crystals"], "results": {"r²SCAN": {"method": {"name": "r²SCAN supercell at one k-point, searched from several starting structures in PBEsol, corrected for its size, and set against HSE06's band edges, with the energies of the states that are stable or nearly so from a larger supercell of 168 atoms", "program": "VASP 6.6.1 for the supercells and the alignment of the band edges, and our DFT code for the host's permittivities, gap in HSE06 and competing phases, with our own scripts for the search, the relaxations and the size correction", "known_error": "As it's run here, against 16 measured levels of s and p elements on a site (12 in Si or Ge), this method was 0.09 eV off on average, or 7% of the gap (34% at worst), where guessing mid-gap is 31% off. That passed our mark. It gave no value for 2 more. The tests of the method as it's run here weren't blind: the calculation, and our rules for which values count, were refined after results on those cases had been seen, though nothing was fitted to them. Formation energies were checked only for 8 interstitial 3d metals in Si, and were 0.43 eV (16%) from measured ones on average, and mostly too low.", "formation_energies": "They are VASP's, all lowered by 0.08 eV, which is our DFT code's difference from it on single points at a charge of +6, each with its own elements. That is because VASP's PAW files here are lighter."}, "values": {"host_band_gap_in_HSE06_eV": 4.06, "stable_charges": [6, 4, 0], "further_charges_may_be_stable": true, "transition_levels": [{"charges": "+6/+4", "above_valence_band_eV": 2.39, "below_conduction_band_eV": 1.67}, {"charges": "+4/0", "above_valence_band_eV": 2.55, "below_conduction_band_eV": 1.52}], "formation_energy_with_fermi_level_at_valence_band_top_eV": {"+6": -13.26, "+5": -10.56, "+4": -8.47, "+3": -5.33, "+2": -3.34, "+1": -0.42, "0": 1.71}, "formation_energy_with_fermi_level_in_mid_gap_eV": null, "growth_for_these_energies": {"favours_the_defect": "most", "chemical_potentials_from_elements_at_0_K_eV": {"S": -0.15, "O": -2.71}, "in_equilibrium_with": ["solid NbS₃ from the Materials Project", "solid NbS₂ from the Materials Project"]}}, "bader_charges": {"method": "Bader's partition of r²SCAN's density in our DFT code, on VASP's structures and spins, in units of e. They are usually much smaller than formal charges.", "by_the_cell's_charge": {"+6": {"guest": 2.6, "atom_that_it_replaces": -1.08, "nearest_neighbours": [{"element": "O", "count": 3, "mean_charge": -1.31, "in_the_perfect_crystal": -1.18}]}, "+4": {"guest": 1.44, "atom_that_it_replaces": -1.08, "nearest_neighbours": [{"element": "O", "count": 2, "mean_charge": -1.25, "in_the_perfect_crystal": -1.16}]}, "0": {"guest": -0.74, "atom_that_it_replaces": -1.08, "nearest_neighbours": [{"element": "Nb", "count": 2, "mean_charge": 2.7, "in_the_perfect_crystal": 2.88}]}}}, "second_code": {"method": "Our DFT code repeated the stable states in r²SCAN as single points on VASP's structures and spins, with its own PAW files and its own energies of the elements. It then searched each for a lower electronic state, with the spin free and the atoms held. The structures, the band edges, any change in a larger supercell and any hydrogen-like estimate are taken from the first calculation, so those aren't checked.", "levels_above_valence_band": {"(+6/+4)": {"VASP_eV": 2.39, "dft_eV": 2.39, "difference_as_percent_of_the_gap": -0.1}, "(+4/0)": {"VASP_eV": 2.55, "dft_eV": 2.56, "difference_as_percent_of_the_gap": 0.4}}, "search_by_charge": {"+6": "It found no state more than 0.05 eV lower.", "+4": "It found no state more than 0.05 eV lower.", "0": "It found no state more than 0.05 eV lower."}}}, "HSE06": {"method": {"name": "HSE06 supercell at one k-point, with the atoms relaxed from where r²SCAN left them after a search in PBEsol, and corrected for its size, with r²SCAN's changes of energy in a larger supercell of 168 atoms", "program": "Our DFT code, after the semilocal runs in VASP 6.6.1, with our own scripts for the search, the relaxations and the size correction", "known_error": "As it's run here, against 18 measured levels of s and p elements on a site (13 in Si or Ge), this method was 0.08 eV off on average, or 9% of the gap (36% at worst), and mostly too high, where guessing mid-gap is 32% off. That passed our mark. The tests of the method as it's run here weren't blind: the calculation, and our rules for which values count, were refined after results on those cases had been seen, though nothing was fitted to them."}, "values": {"host_band_gap_eV": 4.08, "stable_charges": [6, 4, 0], "further_charges_may_be_stable": true, "transition_levels": [{"charges": "+6/+4", "above_valence_band_eV": 2.52, "below_conduction_band_eV": 1.56}, {"charges": "+4/0", "above_valence_band_eV": 2.71, "below_conduction_band_eV": 1.37}]}}, "DD-RSH-CAM": {"method": {"name": "DD-RSH-CAM supercell at one k-point, with the atoms relaxed from where r²SCAN left them after a search in PBEsol, and corrected for its size, with r²SCAN's changes of energy in a larger supercell of 168 atoms", "program": "Our DFT code, after the semilocal runs in VASP 6.6.1, with our own scripts for the search, the relaxations and the size correction", "known_error": "As it's run here, against 16 measured levels of s and p elements on a site (13 in Si or Ge), this method was 0.10 eV off on average, or 10% of the gap (42% at worst), and mostly too high, where guessing mid-gap is 31% off. That passed our mark. It gave no value for 2 more. The tests of the method as it's run here weren't blind: the calculation, and our rules for which values count, were refined after results on those cases had been seen, though nothing was fitted to them."}, "values": {"host_band_gap_eV": 4.82, "stable_charges": [6, 4, 0], "further_charges_may_be_stable": true, "transition_levels": [{"charges": "+6/+4", "above_valence_band_eV": 3.14, "below_conduction_band_eV": 1.67}, {"charges": "+4/0", "above_valence_band_eV": 3.35, "below_conduction_band_eV": 1.47}]}}}, "explaining_quantities": {"about": "These are for the first supercell, and the charges that came out stable, except those whose energy is only an estimate. Each functional relaxes from the last one's structure, and stops once it's predicted to gain under 8 meV more (16 in r²SCAN, after its first step), so distances may be a few hundredths of an Å off its own minimum, or still the last one's. One k-point can split bonds that should be equal, by as much as 6% for a soft centre in a narrow gap, and so a splitting of that size doesn't show a real distortion. A guest's move off its site may be false too. Orbitals are Kohn–Sham ones at the supercell's one k-point, which misses the band edges, and count from that functional's own valence-band top with no correction for the cell's charge, so they aren't transition levels. The nearest atoms needn't all be bonded.", "host_band_edges_on_r²SCAN's_structure_with_the_mean_potentials_aligned": {"r²SCAN": {"valence_band_top_eV": 0.0, "conduction_band_bottom_eV": 3.01}, "HSE06": {"valence_band_top_eV": -0.7, "conduction_band_bottom_eV": 3.36}}, "host_static_permittivity_in_r²SCAN_principal_values": [17.1, 30.3, 58.0], "r²SCAN": {"moments_and_shares": "within VASP's atomic spheres", "nearest_atoms_of_the_replaced_atom_Å": {"Nb": [1.82, 2.07]}, "by_charge": {"+6": {"nearest_atoms_Å": {"O": [1.48, 1.57, 1.64]}, "guest_off_its_site_Å": 1.63, "largest_move_of_a_host_atom_Å": 1.84, "the_cell's_moment_μB": 0, "highest_filled_orbital": {"eV": 0.07, "percent_on_the_guest": 0}, "lowest_empty_orbital": {"eV": 3.14, "percent_on_the_guest": 0}}, "+4": {"nearest_atoms_Å": {"O": [1.56, 1.6]}, "guest_off_its_site_Å": 1.54, "largest_move_of_a_host_atom_Å": 1.55, "the_cell's_moment_μB": 0, "highest_filled_orbital": {"eV": 1.01, "percent_on_the_guest": 32}, "lowest_empty_orbital": {"eV": 3.1, "percent_on_the_guest": 0}}, "0": {"nearest_atoms_Å": {"Nb": [2.19]}, "guest_off_its_site_Å": 0.42, "largest_move_of_a_host_atom_Å": 0.26, "the_cell's_moment_μB": 0, "highest_filled_orbital": {"eV": 0.97, "percent_on_the_guest": 44}, "lowest_empty_orbital": {"eV": 3.06, "percent_on_the_guest": 0}}}}, "HSE06": {"moments_and_shares": "Hirshfeld's and Voronoi's, in our DFT code", "nearest_atoms_of_the_replaced_atom_Å": {"Nb": [1.78, 2.07]}, "by_charge": {"+6": {"nearest_atoms_Å": {"O": [1.48, 1.55, 1.62]}, "guest_off_its_site_Å": 1.58, "largest_move_of_a_host_atom_Å": 1.87, "the_cell's_moment_μB": 0, "highest_filled_orbital": {"eV": 0.05, "percent_on_the_guest": 0}, "lowest_empty_orbital": {"eV": 4.31, "percent_on_the_guest": 0}}, "+4": {"nearest_atoms_Å": {"O": [1.55, 1.58]}, "guest_off_its_site_Å": 1.52, "largest_move_of_a_host_atom_Å": 1.54, "the_cell's_moment_μB": 0, "highest_filled_orbital": {"eV": 1.33, "percent_on_the_guest": 40}, "lowest_empty_orbital": {"eV": 4.25, "percent_on_the_guest": 0}}, "0": {"nearest_atoms_Å": {"Nb": [2.18, 2.41]}, "guest_off_its_site_Å": 0.47, "largest_move_of_a_host_atom_Å": 0.28, "the_cell's_moment_μB": 0, "highest_filled_orbital": {"eV": 1.29, "percent_on_the_guest": 53}, "lowest_empty_orbital": {"eV": 4.21, "percent_on_the_guest": 2}}}}, "DD-RSH-CAM": {"moments_and_shares": "Hirshfeld's and Voronoi's, in our DFT code", "nearest_atoms_of_the_replaced_atom_Å": {"Nb": [1.77, 2.06]}, "by_charge": {"+6": {"nearest_atoms_Å": {"O": [1.47, 1.53, 1.6]}, "guest_off_its_site_Å": 1.58, "largest_move_of_a_host_atom_Å": 1.88, "the_cell's_moment_μB": 0, "highest_filled_orbital": {"eV": 0.1, "percent_on_the_guest": 26}, "lowest_empty_orbital": {"eV": 5.09, "percent_on_the_guest": 0}}, "+4": {"nearest_atoms_Å": {"O": [1.54, 1.56]}, "guest_off_its_site_Å": 1.52, "largest_move_of_a_host_atom_Å": 1.54, "the_cell's_moment_μB": 0, "highest_filled_orbital": {"eV": 1.64, "percent_on_the_guest": 43}, "lowest_empty_orbital": {"eV": 5.02, "percent_on_the_guest": 0}}, "0": {"nearest_atoms_Å": {"Nb": [2.18, 2.41]}, "guest_off_its_site_Å": 0.5, "largest_move_of_a_host_atom_Å": 0.28, "the_cell's_moment_μB": 0, "highest_filled_orbital": {"eV": 1.54, "percent_on_the_guest": 56}, "lowest_empty_orbital": {"eV": 4.97, "percent_on_the_guest": 2}}}}}, "structure": {"host": {"relaxed_in": "r²SCAN", "relaxed_by": "our DFT code", "cell": {"a": 12.795, "b": 4.893, "c": 5.577, "beta": 104.55}, "sites": [["Nb", "8f", 0.1403, 0.2423, 0.2512], ["O", "4e", 0, 0.1056, 0.25], ["O", "8f", 0.1099, 0.4453, 0.9734], ["O", "8f", 0.2055, 0.07, 0.6279]], "starting_structure": "a measured one from the Crystallography Open Database"}, "defect_in_r²SCAN": {"supercell_vectors_Å": [[6.397, -7.339, 0.03], [-7.823, -2.446, 5.362], [-4.971, -7.339, -5.421]], "the_16_nearest_atoms_from_the_guest_by_charge_Å": {"+6": [["O", -0.99, 0.21, 1.08], ["O", 1.36, -0.35, 0.69], ["O", 0.47, 1.49, -0.51], ["O", 2.09, 0.14, -1.99], ["Nb", 2.77, 1.13, -0.03], ["O", 0.87, -2.83, -0.78], ["Nb", 0.55, 1.2, -2.79], ["O", -2.17, -2.22, -0.14], ["O", -0.06, -2.52, 1.92], ["O", 0.03, 2.57, 2.05], ["Nb", -0.66, -3.23, 0.23], ["O", -2.07, 2.61, 0.03], ["Nb", -0.96, 1.09, 3.0], ["O", -3.13, 0.11, -1.17], ["O", -1.29, 1.68, -2.61], ["O", 0.77, 0.11, 3.37]], "+4": [["O", -0.89, 0.72, 1.06], ["O", 1.47, 0.06, 0.63], ["Nb", -0.57, -2.47, 0.36], ["O", 0.88, 2.37, -0.64], ["O", 0.9, -2.55, -0.8], ["O", -0.01, -1.92, 2.12], ["O", -2.22, -1.86, -0.22], ["O", 2.23, 0.59, -1.96], ["Nb", 0.63, 1.66, -2.68], ["Nb", 2.78, 1.61, 0.0], ["O", -3.06, 0.54, -1.15], ["Nb", -0.88, 1.53, 2.88], ["Nb", 1.88, -0.99, 2.73], ["O", 0.88, 0.59, 3.37], ["O", -1.22, 2.13, -2.56], ["O", -1.95, 3.07, 0.06]], "0": [["Nb", 0.22, -0.94, 1.96], ["Nb", 0.98, 1.92, -1.05], ["O", -0.84, -2.49, -0.98], ["O", -2.64, 0.79, 0.61], ["O", -1.92, 0.25, -2.11], ["O", -0.84, 2.58, -0.99], ["O", 1.01, 0.9, -2.56], ["O", 2.75, 0.91, -0.3], ["O", -1.59, -1.58, 1.88], ["O", 1.28, -2.42, 1.18], ["O", 2.0, -1.56, -1.59], ["O", 1.26, 2.57, 1.07], ["O", -0.47, 0.71, 3.01], ["O", 2.04, 0.1, 2.46], ["Nb", -2.61, 1.79, -0.93], ["Nb", 0.98, -3.1, -0.92]]}}}, "notes": {"on all the methods": ["Charges from +6 to −2 were calculated, in a supercell of 70 atoms whose images lie 9.7 Å apart. There, at one mean-value k-point, away from Γ, VASP relaxed 238 defect structures with PBEsol, and then, with r²SCAN, the best at each charge that the defect held. A relaxation stops, often at its first step in the second functional, once it is predicted to gain under 4 meV more in the first or 8 meV in the second (16 after its first step), and that gain is counted. One that runs out of steps may have up to 50 meV left. The size correction (after Kumagai and Oba) uses a static permittivity of 17 to 58 by axis. Of the structures in PBEsol, 48 began from random distortions on the reported site, at charges of +6, +5, +4, +2, +1 and 0. Where PBEsol left other forms near the best there, the lowest few were relaxed in r²SCAN too. Last, 13 in PBEsol began from the best structure of a nearby charge. That stage found no clearly lower state that is counted. Since the first supercell's size can decide between close structures, two more of them, at a charge of +6, were relaxed in r²SCAN in a larger one too. No clearly lower state came of that. Each of three sites of O had its own search through the charges. The numbers here are for the site O2, on which the defect costs least in r²SCAN, to within 0.1 eV, in mid-gap.", "The levels on the other sites are only for information, and are from r²SCAN's energies in the first supercell, counted from HSE06's valence-band top. On O1 it costs 0.92 eV more in mid-gap, and has (+6/0) at 2.39 eV. On O3 it costs 1.45 eV more in mid-gap, and has (+6/+4) at 2.40 eV; (+4/0) at 2.44 eV.", "An electron that might trap itself beside it wasn't sought.", "Only the nearest neighbours are listed, so longer bonds may be left out.", "An element's sites are numbered in the order in which the structure lists them.", "Every value leaves out spin–orbit coupling, which in r²SCAN hardly changes the host's gap.", "The host was relaxed with its symmetry kept. On a coarser k-mesh that both codes took, VASP's gap with the supercell's PAW files differs from our DFT code's in HSE06 by −0.085 eV (−2.1%), and in DD-RSH-CAM by −0.088 eV (−1.8%). The conduction-band bottom is set by our DFT code's gap, so depths below it from VASP's cells would change by as much against VASP's own.", "DD-RSH-CAM's share of exact exchange comes from the electronic permittivity in r²SCAN, and wasn't made self-consistent. Fitted to the screening in the random-phase approximation on r²SCAN's bands, its inverse range is 1.41 Å⁻¹.", "The search can still miss a lower structure. In 91 settled defects of a random sample, twelve further random starting structures at each charge that they held lowered the least energy at some Fermi level by over 0.1 eV in 11, in r²SCAN's first supercell. The median of those falls was 0.4 eV (17% of the gap), and the largest 1.9 eV. Counting unstable charges too, 27 of 424 states fell by over 0.1 eV. This record's values include no such further random structures.", "To scale any error here, 0.1 eV is 2.5% of this crystal's gap in HSE06. The tests and other runs of ours that the methods' notes cite mostly used earlier builds of the programs."], "on r²SCAN": ["Aligned by the mean electrostatic potential, HSE06's valence-band top lies 0.70 eV below r²SCAN's, and its conduction-band bottom 0.35 eV above r²SCAN's, whose gap is 3.01 eV with the supercell's settings. Unless it is said below, a deep level stays put while those edges move, so its depth changes by that edge's shift.", "With r²SCAN, VASP also relaxed the states that are stable or nearly so in a larger supercell, of 168 atoms whose images lie 12.8 Å apart, and corrected them likewise. That changed their energies by +0.68 eV at +6, +0.31 eV at +5, +0.24 eV at +4, +0.24 eV at +3, +0.13 eV at +2, −0.02 eV at +1 and −0.03 eV at 0. The results include those changes, while the structures and the relaxation that follows a capture are the first cell's. Any other charge takes the change of the nearest one that was repeated. Counting from the valence-band top, the first cell alone gave (+6/+4) at 2.61 eV; (+4/0) at 2.61 eV. A still larger cell might move (+6/+4) and the formation energy by up to as much again, either way.", "The level (+6/+4) takes more than one electron at once (negative U), and there the charge +5 lies 0.30 eV higher. The level (+4/0) takes more than one electron at once (negative U), and there the charge +3 lies 0.59 eV higher, +2 lies 0.05 eV higher and +1 lies 0.42 eV higher.", "At a charge of 0, it has 2 Nb at 2.19 to 2.40 Å, where O had 2 Nb at 1.80 to 2.07 Å, and lies 0.4 Å off the site. At a charge of +4, it has 2 O at 1.56 to 1.60 Å, where O had 2 Nb at 1.80 to 2.07 Å (of which 2 Nb are now 2.56 to 3.21 Å away), and lies 1.5 Å off the site, and one Nb atom has moved 1.6 Å away from the defect's site. At a charge of +6, it has 3 O at 1.48 to 1.64 Å, where O had 2 Nb at 1.80 to 2.07 Å (of which 2 Nb are now 3.09 to 3.30 Å away), and lies 1.6 Å off the site, and one Nb atom has moved 1.8 Å away from the defect's site.", "At a charge of +2 it or the atoms near it can rearrange, but the best such structure that was found misses being stable by 0.05 eV where it comes nearest: it has 1 O at 1.65 Å, where O had 2 Nb at 1.80 to 2.07 Å (of which 2 Nb are now 2.42 to 2.56 Å away), and lies 0.7 Å off the site.", "Of that relaxation, 0.46 eV is the correction for the cell's size, mostly for the ions' polarisation beyond it. The motion and its forces are only those within the cell. By the forces that set off that motion, the phonons' mean energy is 71 meV. That makes the band 0.72 eV wide at half its height in the cold, and 0.77 eV at 300 K. The two states' parabolas cross 0.11 eV up, which is the classical barrier to capture without light. Any error in HSE06's gap passes into these energies. That isn't among the levels above, since the state at a charge of +5 misses being stable by 0.30 eV where it comes nearest. In that state, with one unpaired electron and 60% of the atoms' spin on one S and one O, it has 2 O at 1.49 to 1.55 Å, where O had 2 Nb at 1.80 to 2.07 Å (of which 2 Nb are now 2.84 to 3.32 Å away), and lies 1.6 Å off the site, and one Nb atom has moved 1.8 Å away from the defect's site. Stiff modes rule the phonons' mean energy, and far softer ones the atoms' motion, so that Huang–Rhys factor can't be trusted. The hole is taken from its band's edge, though by this method it first traps itself in this crystal, by 0.42 eV, which would lower the zero-phonon line by as much. In our tests of an earlier version of this method in GaN, emission peaks were 0.15 to 0.9 eV too low, or 4 to 26% of its gap.", "At a charge of +6 the correction for the cell's size is 1.5 eV. It takes the charge as a point, and hasn't been tested here at so high a charge, so what rests on that state is less sure than usual. The search stops at a charge of +6, though the defect may have more electrons to lose. So a level may be missing, and the formation energy too high where the Fermi level is low.", "These numbers aren't settled, and are only for information. In mid-gap the formation energy came out at −1.07 eV.", "O₂ is taken as no richer than at 1000 K and 1 bar, and all else is at 0 K. With the Fermi level less than 2.21 eV above the valence-band top its energy is below zero, so it would form until it had pushed the Fermi level back.", "The size correction reaches 1.5 eV in the first supercell, so the energy at a charge of +6 is less sure. In such a compound of Nb, HSE06's gap may be too wide as well as too narrow, and the levels' depths err with it. The edges' error also passes into the formation energies of charged states, and of those with a shallow or localised carrier.", "The chemical potentials rest on energies at 0 K in r²SCAN, by our DFT code, of the elements, the host and any competing phases, each relaxed within its symmetry and searched for lower magnetic states in small cells. Those phases were picked from lists of known and predicted crystals by earlier calculations and learned potentials' estimates, so one may have been missed. Unmeasured cells that seem to be only the host with a little of the guest weren't counted."], "on HSE06": ["Our DFT code then relaxed the perfect cell and seven of the defect's structures in HSE06, on the same lattice. The perfect cell's atoms moved by up to 0.11 Å, which gained 1.05 eV, and the defect's structures were given the same moves beforehand. The valence-band top and the gap of 4.08 eV are HSE06's by our DFT code for the crystal's own cell, whose atoms were relaxed likewise, but on a k-mesh and with its symmetry kept. That widened the gap by 0.02 eV.", "At each structure's end our DFT code searched for a lower electronic state, with the net spin free. The atoms were held in that search, so it can miss a state that is lower only once they have moved. For the states that count it found none more than 0.03 eV lower.", "With r²SCAN, VASP also relaxed the states that are stable or nearly so in a larger supercell, of 168 atoms whose images lie 12.8 Å apart, and corrected them likewise. That changed their energies by +0.68 eV at +6, +0.31 eV at +5, +0.24 eV at +4, +0.24 eV at +3, +0.13 eV at +2, −0.02 eV at +1 and −0.03 eV at 0. HSE06 wasn't run in that cell, and its energies at those charges are given the same changes. A still larger cell might move a level by up to as much again, either way. Any other charge takes the change of the nearest one that was repeated.", "As the Fermi level rises through the gap, the defect's charge goes from +6 to +4, then 0. (+6/+4) lies 2.52 eV above the valence-band top and 1.56 eV below the conduction-band bottom. It takes more than one electron at once (negative U), and there the charge +5 lies 0.48 eV higher. (+4/0) lies 2.71 eV above the valence-band top and 1.37 eV below the conduction-band bottom. It takes more than one electron at once (negative U), and there the charge +3 lies 0.96 eV higher, +2 lies 0.19 eV higher and +1 lies 0.55 eV higher. No negative state was found to be stable in the gap.", "Counting from the valence-band top, the study from r²SCAN's energies, in HSE06's gap of 4.06 eV on r²SCAN's structure, has (+6/+4) at 2.39 eV; (+4/0) at 2.55 eV.", "At a charge of 0, it has 2 Nb at 2.18 to 2.41 Å, where O had 2 Nb at 1.76 to 2.07 Å, and lies 0.5 Å off the site. At a charge of +4, it has 2 O at 1.56 Å, where O had 2 Nb at 1.76 to 2.07 Å (of which 2 Nb are now 2.55 to 3.23 Å away), and lies 1.5 Å off the site, and one Nb atom has moved 1.5 Å away from the defect's site. At a charge of +6, it has 3 O at 1.48 to 1.62 Å, where O had 2 Nb at 1.76 to 2.07 Å (of which 2 Nb are now 3.06 to 3.38 Å away), and lies 1.6 Å off the site, and one Nb atom has moved 1.9 Å away from the defect's site.", "At a charge of +2 it can rearrange, but the best such structure that was found misses being stable by 0.19 eV where it comes nearest: it has 1 O at 1.65 Å, where O had 2 Nb at 1.76 to 2.07 Å (of which 2 Nb are now 2.42 to 2.55 Å away), and lies 0.8 Å off the site.", "The defect's own relaxation in HSE06 gained 0.43 eV at +6, 0.36 eV at +5, 0.29 eV at +4, 0.19 eV at +3, 0.13 eV at +2, 0.07 eV at +1 and 0.04 eV at 0.", "The following capture's numbers are only for information, and aren't settled, since one of its two states isn't counted as stable. At a charge of +4 the defect can capture a hole from the valence-band top, which frees 2.05 eV. The atoms then move, by 5.0 amu^½ Å in mass-weighted distance, and give 1.39 eV to phonons, so the emission peaks at 0.66 eV. Of that relaxation, 0.49 eV is the correction for the cell's size, mostly for the ions' polarisation beyond it. The motion and its forces are only those within the cell. By the forces that set off that motion, the phonons' mean energy is 76 meV, and so the Huang–Rhys factor is 18. That makes the band 0.76 eV wide at half its height in the cold, and 0.81 eV at 300 K. The two states' parabolas cross 0.08 eV up, which is the classical barrier to capture without light. Any error in HSE06's gap passes into these energies. This capture is at the level (+5/+4), 2.05 eV above the valence-band top and 2.04 eV below the conduction-band bottom. That isn't among the levels above, since the state at a charge of +5 misses being stable by 0.48 eV where it comes nearest. In that state, with one unpaired electron and 46% of the atoms' spin on one S, it has 2 O at 1.49 to 1.53 Å, where O had 2 Nb at 1.76 to 2.07 Å (of which 2 Nb are now 2.86 to 3.33 Å away), and lies 1.6 Å off the site, and one Nb atom has moved 1.8 Å away from the defect's site.", "At a charge of +6 the correction for the cell's size is 0.3 eV. It takes the charge as a point, and hasn't been tested here at so high a charge, so what rests on that state is less sure than usual. The search stops at a charge of +6, though the defect may have more electrons to lose. So a level may be missing where the Fermi level is low.", "In such a compound of Nb, HSE06's gap may be too wide as well as too narrow, and the levels' depths err with it."], "on DD-RSH-CAM": ["Our DFT code then relaxed the perfect cell and seven of the defect's structures in DD-RSH-CAM, on the same lattice. The perfect cell's atoms moved by up to 0.15 Å, which gained 1.88 eV, and the defect's structures were given the same moves beforehand. The valence-band top and the gap of 4.82 eV are DD-RSH-CAM's by our DFT code for the crystal's own cell, whose atoms were relaxed likewise, but on a k-mesh and with its symmetry kept. That hardly changed the gap. DD-RSH-CAM's share of exact exchange falls from 100% at short range to 18% at long range, which is the inverse of the crystal's electronic permittivity, and is half way between at 0.3 Å. Where a band edge is made of d levels whose shell isn't full, DD-RSH-CAM's gap can be far too wide: by 1 to 3 eV in the monoxides from MnO to NiO (Liu et al., 2020, J. Phys.: Condens. Matter 32, 015502). In our tests it is 0.7 eV too wide in TiO₂, whose shell is empty, and in LiCoO₂, whose cobalt has no moment, it is 6.5 eV where HSE06 gives 4.2.", "At each structure's end our DFT code searched for a lower electronic state, with the net spin free. The atoms were held in that search, so it can miss a state that is lower only once they have moved. For the states that count it found none more than 0.03 eV lower.", "With r²SCAN, VASP also relaxed the states that are stable or nearly so in a larger supercell, of 168 atoms whose images lie 12.8 Å apart, and corrected them likewise. That changed their energies by +0.68 eV at +6, +0.31 eV at +5, +0.24 eV at +4, +0.24 eV at +3, +0.13 eV at +2, −0.02 eV at +1 and −0.03 eV at 0. DD-RSH-CAM wasn't run in that cell, and its energies at those charges are given the same changes. A still larger cell might move a level by up to as much again, either way. Any other charge takes the change of the nearest one that was repeated.", "As the Fermi level rises through the gap, the defect's charge goes from +6 to +4, then 0. (+6/+4) lies 3.14 eV above the valence-band top and 1.67 eV below the conduction-band bottom. It takes more than one electron at once (negative U), and there the charge +5 lies 0.55 eV higher. (+4/0) lies 3.35 eV above the valence-band top and 1.47 eV below the conduction-band bottom. It takes more than one electron at once (negative U), and there the charge +3 lies 1.20 eV higher, +2 lies 0.33 eV higher and +1 lies 0.64 eV higher. No negative state was found to be stable in the gap.", "Counting from the valence-band top, the study from r²SCAN's energies, in HSE06's gap of 4.1 eV, has (+6/+4) at 2.39 eV; (+4/0) at 2.55 eV. That puts (+6/+4) 1.67 eV and (+4/0) 1.51 eV below HSE06's conduction-band bottom.", "At a charge of 0, it has 2 Nb at 2.18 to 2.41 Å, where O had 2 Nb at 1.75 to 2.07 Å, and lies 0.5 Å off the site. At a charge of +4, it has 2 O at 1.54 to 1.56 Å, where O had 2 Nb at 1.75 to 2.07 Å (of which 2 Nb are now 2.55 to 3.25 Å away), and lies 1.5 Å off the site, and one Nb atom has moved 1.5 Å away from the defect's site. At a charge of +6, it has 3 O at 1.47 to 1.60 Å, where O had 2 Nb at 1.75 to 2.07 Å (of which 2 Nb are now 3.06 to 3.40 Å away), and lies 1.6 Å off the site, and one Nb atom has moved 1.9 Å away from the defect's site.", "At a charge of +2 it can rearrange, but the best such structure that was found misses being stable by 0.33 eV where it comes nearest: it has 1 O at 1.63 Å, where O had 2 Nb at 1.75 to 2.07 Å (of which 2 Nb are now 2.43 to 2.56 Å away), and lies 0.8 Å off the site.", "The defect's own relaxation in DD-RSH-CAM gained 0.75 eV at +6, 0.59 eV at +5, 0.50 eV at +4, 0.39 eV at +3, 0.26 eV at +2, 0.11 eV at +1 and 0.08 eV at 0.", "At a charge of +6 the correction for the cell's size is 0.3 eV. It takes the charge as a point, and hasn't been tested here at so high a charge, so what rests on that state is less sure than usual. The search stops at a charge of +6, though the defect may have more electrons to lose. So a level may be missing where the Fermi level is low."]}, "run_times": ["HSE06 single point, with a search for lower states, in our DFT code, 2 runs (70 atoms): 276 to 340 s each on 8 vCPUs (AMD EPYC).", "HSE06 relaxation, with a search for lower states, in our DFT code, 8 runs (70 atoms): 216 to 1,626 s each on 8 vCPUs (AMD EPYC, Intel Xeon).", "HSE06 band edges of the host in our DFT code (14 atoms): 23 s on 16 vCPUs (AMD EPYC).", "HSE06 relaxation of the host's own cell in our DFT code (14 atoms): 71 s on 8 vCPUs (AMD EPYC).", "HSE06 band edges of the host in our DFT code (14 atoms): 105 s on 8 vCPUs (Intel Xeon).", "DD-RSH-CAM single point, with a search for lower states, in our DFT code (70 atoms): 458 s on 8 vCPUs (AMD EPYC).", "DD-RSH-CAM relaxation, with a search for lower states, in our DFT code, 8 runs (70 atoms): 336 to 2,305 s each on 8 vCPUs (AMD EPYC, Intel Xeon).", "DD-RSH-CAM band edges of the host in our DFT code (14 atoms): 26 s on 16 vCPUs (AMD EPYC).", "DD-RSH-CAM relaxation of the host's own cell in our DFT code (14 atoms): 243 s on 8 vCPUs (Intel Xeon).", "DD-RSH-CAM band edges of the host in our DFT code (14 atoms): 176 s on 8 vCPUs (Intel Xeon).", "HSE06 single point of a reference in our DFT code, 2 runs (2 to 32 atoms): 10 to 114 s each on 8 vCPUs (AMD EPYC).", "r²SCAN single point, with a search for lower states, in our DFT code, 4 runs (70 atoms): 34 to 86 s each on 8 vCPUs (AMD EPYC, Intel Xeon).", "r²SCAN single point of a reference in our DFT code, 2 runs (2 to 32 atoms): 9 to 12 s each on 8 vCPUs (AMD EPYC)."]}